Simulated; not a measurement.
{"formula": "Sc2CoZn", "space_group": "P4/mmm", "property": "orbital make-up of the electronic states", "method": {"name": "r²SCAN, with Löwdin's projections of the states", "program": "our DFT code", "known_error": "In our tests on 61 crystals, our DFT code and VASP agreed within 0.05 eV on a centre and 1 point on a share nine times in ten, but another choice of orbitals often changes a share by 10 to 60% of itself, and typically moves a centre by 0.1 eV, or by 0.3 for an early metal's d and 0.7 for a metal's p."}, "notes": ["Our DFT code projects the states on free atoms' orbitals, made orthogonal by Löwdin's method, and our own script averages over energy, so counts and shares are approximate.", "A shell's centre is the mean energy of the middle 80% of its filled states, over all its element's atoms, and its marks are the means around their 10% and 90% points. Its count includes its share of the bonds, so a formally empty shell has one too.", "In our tests against measurement (in arXiv:1505.05245 and arXiv:2007.11150), r²SCAN put the d states of Zn and Cd 1.6 to 3.2 eV too high.", "Energies are from the Fermi level, and states are counted down to −12 eV, or −17 for Sc 3d and Zn 3d. A shell may have gaps between its marks, so its centre is a mean and needn't be a level. Weight in a distant band can pull a mark far out, and the centre too.", "Densities of states are of both spins, and are converged to about 5%, except beside narrow peaks and in dips. Those at the Fermi level are averaged over about 0.1 eV, so beside a steep edge they take in its tail.", "The rest of the states lies in shells that aren't named, such as most elements' outer s, or in no orbital, as between the atoms. Most metals' empty p shells aren't projected on, so their neighbours' counts and shares take in part of that weight.", "The d shell of Sc is wide enough to take in part of the neighbours' states, so its weight in the filled states and at the Fermi level can be too high.", "The remaining notes are on the crystal's structure and ground state.", "r²SCAN can give a metal moments that are too large, or that the real one lacks, and can choose the wrong order."], "structure": {"cell": {"a": 3.206, "c": 6.665}, "sites": [["Sc", "2g", 0, 0, 0.2292], ["Co", "1c", 0.5, 0.5, 0], ["Zn", "1d", 0.5, 0.5, 0.5]], "relaxed_in": "r²SCAN", "starting_structure": "a calculated one, made by putting other elements into a structure from the Materials Project or the Crystallography Open Database and relaxing it with the learned potential PET-OMat"}, "values": {"filled_shells": {"Sc 3d": {"electrons_per_atom": 2.1, "centre_eV": -1.65, "lower_mark_eV": -3.8, "upper_mark_eV": -0.3}, "Co 3d": {"electrons_per_atom": 7.9, "centre_eV": -1.97, "lower_mark_eV": -3.0, "upper_mark_eV": -1.0}, "Zn 3d": {"electrons_per_atom": 9.9, "centre_eV": -7.17, "lower_mark_eV": -7.3, "upper_mark_eV": -7.0}}, "states_at_the_fermi_level_per_eV_per_atom": 0.51, "mean_states_per_eV_per_atom_in_ranges_from_the_fermi_level": {"−1.5 to 0 eV": 0.99, "−0.3 to 0 eV": 0.61, "0 to 0.3 eV": 0.43, "0 to 1.5 eV": 0.58}, "shares_at_the_fermi_level_percent": {"Sc 3d": 56, "Co 3d": 9, "Zn 3d": 1, "the rest": 35}, "states_at_the_fermi_level_per_eV_per_atom_of_its_element": {"Sc 3d": 0.57, "Co 3d": 0.18, "Zn 3d": 0.014}}, "ground_state": {"method": "r²SCAN", "program": "our DFT code", "energy_above_hull_meV_per_atom": 0, "magnetic_order": "antiferromagnetic"}, "notes_on_the_results": {"notes": ["Within 1.5 eV of the Fermi level the density of states, per eV and atom and averaged over about 0.1 eV, is highest (1.88) at −1.25 eV. It stays above half of that from −1.63 to −0.88 eV, which reaches beyond those 1.5 eV. Within 1.5 eV of the Fermi level it is lowest (0.40) at +0.20 eV."]}, "run_times": {"this_property": ["Our DFT code, r²SCAN single point with density of states (8 atoms, 363 k-points, 2,000-point k-mesh for the density of states, spin-polarised): 17 s on 16 vCPUs (AMD EPYC)."]}}